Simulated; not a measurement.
{"formula": "K2GeF6", "space_group": "P-3m1", "property": "point defect", "of": {"defect": "Al on Ge's site"}, "method": {"name": "r²SCAN supercell at one k-point, searched from several starting structures in PBEsol, relaxed in VASP, given its energies by single points in our DFT code, corrected for its size, and set against HSE06's band edges", "program": "VASP 6.6.1 for the supercells' structures, with our DFT code for their energies, our DFT code for the band edges and the permittivity, and pydefect 0.10.1 for the correction", "known_error": "Twenty-four acceptors' levels were 0.26 eV from measured ones on average, and mostly too deep, and localised holes were up to 0.8 eV too deep; formation energies were 0.5 eV off for Schottky and Frenkel pairs, nearly all in halides, and a like calculation of neutral oxygen vacancies was 0.8 eV off. All those tests but the oxygen vacancies' had VASP's energies for the supercells, and not our DFT code's. The cells weren't relaxed again in our DFT code, which would usually change the energies only slightly. A capture's relaxation and emission peak are more sensitive to that."}, "notes": ["Charges from +1 to −1 were calculated, in a supercell of 54 atoms whose images lie 9.7 Å apart. There, at one mean-value k-point, away from Γ, VASP relaxed ten defect structures with PBEsol, and then, with r²SCAN, the best at each charge that the defect held. A relaxation stops, often at its first step in the second functional, once it is predicted to gain under 4 meV more in the first or 8 meV in the second, and that gain is counted. One that runs out of steps may have up to 50 meV left. The size correction (after Kumagai and Oba) uses a static permittivity of 5.7 to 7.5 by axis.", "The remaining notes are on the crystal's structure and ground state.", "The gap of a halide in r²SCAN is typically 25 to 35% too narrow, by our tests."], "caution": "Some of these results are doubtful; see the notes after them.", "structure": {"cell": {"a": 5.61, "c": 4.614}, "sites": [["K", "2d", "1/3", "2/3", 0.2991], ["Ge", "1a", 0, 0, 0], ["F", "6i", 0.1539, 0.8461, 0.7805]], "relaxed_in": "r²SCAN", "starting_structure": "a measured one from the Crystallography Open Database"}, "values": {"host_band_gap_eV": 8.74, "stable_charges": [0, -1], "further_charges_may_be_stable": true, "transition_levels": [{"charges": "0/-1", "above_valence_band_eV": 3.62, "below_conduction_band_eV": 5.13, "kind": "hole localised at the defect"}], "formation_energy_with_fermi_level_at_valence_band_top_eV": {"0": 0.14, "-1": 3.76}, "formation_energy_with_fermi_level_in_mid_gap_eV": -0.61, "growth_for_these_energies": {"favours_the_defect": "most", "chemical_potentials_from_elements_at_0_K_eV": {"Al": -12.31, "Ge": -9.99}, "in_equilibrium_with": ["F₂ gas at 1000 K and 1 bar", "solid K₂AlF₅ (structure by analogy)"]}, "unpaired_electrons": {"0": 1, "-1": 0}, "capture_of_a_carrier": {"charge_before": 0, "captures": "electron", "zero_phonon_line_eV": 5.13, "relaxation_energy_eV": 2.68, "mean_phonon_energy_meV": 59, "huang_rhys_factor": 45.5, "classical_barrier_to_nonradiative_capture_eV": 0.56, "emission_peak_if_radiative_eV": 2.44, "emission_width_at_300_K_eV": 1.04}}, "ground_state": {"method": "r²SCAN", "program": "our DFT code", "energy_above_hull_meV_per_atom": 0, "magnetic_order": "none"}, "notes_on_the_results": {"notes": ["Aligned by the mean electrostatic potential, HSE06's valence-band top lies 1.13 eV below r²SCAN's, and its conduction-band bottom 0.37 eV above r²SCAN's, whose gap is 7.24 eV with the supercell's settings. Unless it is said below, a deep level stays put while those edges move, so its depth changes by that edge's shift.", "The formation energies and levels are from single points in our DFT code with r²SCAN, at the same k-point, on the structures that VASP relaxed: the perfect cell's and the defect's at charges of +1, 0 and −1, and also as the trapped hole distorts it. The elements' energies are our DFT code's too, as the chemical potentials are. The structures, the spins, the orbitals that decide which states count and the relaxation that follows a capture are VASP's. So are r²SCAN's own gap and band edges above, and the energy by which the perfect crystal traps a carrier, which therefore compares only roughly with the energies here.", "At the level (0/−1) the hole is localised on a pair of F that were 2.53 Å apart. Its energy is taken from the orbital that it empties, in the distorted cell with that orbital filled, since r²SCAN would spread it out, and moves with the valence-band top from r²SCAN to HSE06. It isn't known whether the defect can turn positive, since no starting structure put a second hole into the first one's distortion.", "At a charge of −1, it has 6 F at 1.81 Å, where Ge had 6 F at 1.81 Å. At a charge of 0 the defect has the localised hole. It is shared by two F, which close from 2.53 to 1.97 Å and hold 49% of its orbital each.", "At a charge of 0 the defect can capture an electron from the conduction-band bottom, which frees 5.13 eV. The atoms then move, by 4.6 amu^½ Å in mass-weighted distance, and give 2.68 eV to phonons, so the emission peaks at 2.44 eV. Of that relaxation, 0.72 eV is the correction for the cell's size, mostly for the ions' polarisation beyond it. The motion and its forces are only those within the cell. By the forces that set off that motion, the phonons' mean energy is 59 meV, and so the Huang–Rhys factor is 45. That makes the band 0.94 eV wide at half its height in the cold, and 1.04 eV at 300 K. The two states' parabolas cross 0.56 eV up, which is the classical barrier to capture without light. Any error in HSE06's gap passes into these energies. Stiff modes rule the phonons' mean energy, so the Huang–Rhys factor is a lower bound. The electron is taken from its band's edge, though by this method it first traps itself in this crystal, by 1.57 eV, which would lower the zero-phonon line by as much. In our tests in GaN, this method's emission peaks were 0.15 to 0.9 eV too low.", "By this method a hole also traps itself in the perfect crystal, by 1.75 eV, so no more than the rest of its depth binds it to the defect.", "F₂ is taken as no richer than at 1000 K and 1 bar, and all else is at 0 K. With the Fermi level less than 4.99 eV below the conduction-band bottom its energy is below zero, so it would form until it had pushed the Fermi level back.", "Only the nearest neighbours are listed, so longer bonds may be left out. HSE06 often makes so wide a gap too narrow, by a few tenths of an eV or, in the widest, by over 2 eV, so levels may lie further from one edge or both than is given, and one just inside the true gap may be missed. The edges' error also passes into the formation energies of charged states, and of those with a shallow or localised carrier."]}, "run_times": {"this_property": ["Our DFT code, r²SCAN single point (9 atoms, 80 k-points): 5 s on 4 vCPUs (AMD EPYC).", "Our DFT code, HSE06 single point with band energies (9 atoms, 48 k-points, bands at 2 k-points): 18 s on 16 vCPUs (AMD EPYC).", "Our DFT code, r²SCAN single point with band energies (9 atoms, 175 k-points, bands at 4 k-points): 7 s on 4 vCPUs (AMD EPYC).", "Our DFT code, r²SCAN DFPT Γ-point phonons, permittivity and Born charges with their ground state (9 atoms, 80 k-points, further k-points of its own for the field's response): 13 s on 16 vCPUs (AMD EPYC).", "pydefect, finite-size charge corrections, 16 runs: 2 to 4 s each on 4 vCPUs (Intel Xeon), summing to 35 s.", "Our DFT code, r²SCAN single point, 5 runs (54 atoms, 1 k-point): from 10 s (charged cell) to 30 s (spin-polarised) on 4 vCPUs (Intel Xeon), summing to 95 s.", "Our DFT code, r²SCAN single point with band energies (9 atoms, 175 k-points, bands at 16 k-points): 7 s on 4 vCPUs (Intel Xeon).", "Its runs, timed or not, include those on the perfect crystal, and any on an element, but not those behind its hull of competing phases."]}}